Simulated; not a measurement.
{"formula": "CsNaNpF6", "space_group": "P-31c", "property": "relaxed structure and formation energy", "method": {"name": "r²SCAN+U (U = 1 eV on Np)", "program": "dft", "known_error": "On 18 oxides and halides of Np and Pu in our tests, each left out of the fit of its elements' energies, it missed measured formation enthalpies by 0.04 eV per atom on average, but, partly against estimated enthalpies, it put some halides 0.05 to 0.27 too low."}, "notes": ["A learned potential took the relaxation's first steps, and DFT finished it. No distortion of lower symmetry was looked for, except any that an order of spins or orbitals brings, so the crystal may be unstable against one.", "The values with spin–orbit coupling rest on a further run, with no atom moved and the spins started along c. All the others leave it out.", "The hull is built from a list of measured and predicted phases of these elements, in the same method. Most of those were relaxed by a learned potential and then loosely by DFT, which in a few left the potential's cell as it was.", "The energies of the metals with a U, and of O₂, F₂ and Cl₂, each have a shift that is fitted to measured formation enthalpies.", "In our tests on halides, partly against estimated enthalpies, the method favoured trivalent Np too much, by up to 0.25 eV per atom, which bears on the energy above the hull.", "The formation energy is relative to bcc Cs, bcc Na, Np's fitted energy and F₂'s fitted energy.", "Our list of phases has no other structure of this formula, so none was compared.", "The moments on neptunium are the spins alone, without the orbital moment, which opposes the spin and is usually as large or larger. The real moments on neptunium, and their order, may be quite different, or they may vanish.", "Neptunium has no stable isotope, so this crystal is radioactive.", "The formation energy isn't corrected for spin–orbit coupling.", "In our tests on NpO₂ and PuO₂, the gap in r²SCAN+U was 0.9 to 1.4 eV too narrow (against the measured gaps in McCleskey et al., J. Appl. Phys. 113, 013515, 2013).", "With spin–orbit coupling a gap in r²SCAN+U is usually too narrow, so it needn't be nearer the real one than the gap without.", "r²SCAN+U can choose the wrong magnetic order, or give one to a crystal that really has none."], "caution": "Some of these results are doubtful; see the notes after them.", "values": {"formation_energy_eV_per_atom": -3.545, "energy_above_hull_meV_per_atom": 47, "band_gap_eV": 2.99, "gap_is_direct": true, "least_direct_gap_eV": 2.99, "density_g_per_cm3": 4.18, "volume_Å3_per_atom": 22.37, "magnetic_order": "ferromagnetic", "kind_of_order_is_decided_in_this_method": false, "net_moment_μB_per_formula_unit": 3.0, "band_gap_with_spin_orbit_eV": 2.74, "dimensions_of_bonding": 3, "is_polar": false, "nearest_neighbours_Å": {"Np–F": 2.17, "Na–F": 2.31, "Cs–F": 3.03}, "neighbours": {"Cs": "6 F at 3.03 Å [CsF₆ octahedron, angles 82 to 98°]", "Na": "6 F at 2.31 Å [NaF₆ octahedron, angles 75 to 96°]", "Np": "6 F at 2.17 Å [NpF₆ octahedron, angles 80 to 95°]", "F": "1 Np at 2.17 Å, 1 Na at 2.31 Å and 1 Cs at 3.03 Å"}, "shortest_distances_of_other_pairs_Å": {"Na–Np": 3.5}, "lowest_mixture_of_other_formulas": [{"formula": "Cs2NpF6", "space_group": "P-3m1", "share_of_atoms": 0.5, "formation_energy_eV_per_atom": -3.6, "structure_is_from": "OQMD"}, {"formula": "Na2NpF6", "space_group": "Immm", "share_of_atoms": 0.5, "formation_energy_eV_per_atom": -3.584, "structure_is_from": "our own calculations"}], "energy_above_that_mixture_meV_per_atom": 47}, "structure": {"cell": {"a": 6.064, "c": 12.644}, "sites": [["Cs", "2b", 0, 0, 0], ["Na", "2c", "1/3", "2/3", 0.25], ["Np", "2d", "2/3", "1/3", 0.25], ["F", "12i", 0.0169, 0.3877, 0.6555]], "relaxed_in": "r²SCAN+U (U = 1 eV on Np)", "before_relaxation": {"source": "a calculated one from the Alexandria database", "space_group": "P-31c", "cell": {"a": 6.166, "c": 12.504}, "sites": [["Cs", "2b", 0, 0, 0], ["Na", "2c", "1/3", "2/3", 0.25], ["Np", "2d", "2/3", "1/3", 0.25], ["F", "12i", 0.0235, 0.3896, 0.6546]]}}, "notes_on_the_results": {"notes": ["The lowest orders that were compared lie within 1 meV per magnetic atom of each other, so in this method the crystal would order only below about 10 K, if at all, unless other pairs of spins couple more strongly.", "Through its 6 F, Na shares edges with 3 Np. Through its 6 F, Np shares edges with 3 Na. That count leaves out Cs.", "The magnetic order is undecided, since the lowest states are too close to rank with confidence.", "Occupations of the f shells' natural orbitals, out of 1 for each spin, with U = 1 eV on Np: Np, majority 1.00 × 2, 0.99, 0.12, 0.11 × 2, 0.00 and minority 0.10, 0.09 × 2, 0.03 × 3, 0.00. These 5f orbitals are found without spin–orbit coupling, which would mix them, so the real states are combinations of them.", "The electrons with a U may settle in several states, and this is the lowest that a search found in this cell.", "The band gap is direct, at M. Both edges of the gap belong to the majority spin."]}, "run_times": {"relaxation_and_ground_state": ["The learned potential PET-OMat, first guess at the structure, which DFT may not use (18 atoms): 8 s on 4 vCPUs (Intel Xeon).", "r²SCAN+U single point, 11 runs (18 atoms): from 26 s (32 k-points, light settings) to 4.8 min (32 k-points, spin-polarised) on 4 vCPUs (Intel Xeon), summing to 21 min.", "r²SCAN+U single point, 6 runs (spin-polarised): from 11 s to 45 s (both of those: 36 atoms, 16 k-points, light settings) on 16 vCPUs, summing to 2.8 min.", "r²SCAN+U search for the lowest filling of the orbitals, 2 runs (18 atoms, 12 k-points, spin-polarised, light settings): 23 s to 5.3 min each on 4 vCPUs (Intel Xeon).", "r²SCAN+U relaxation (18 atoms, 32 k-points, spin-polarised, 7 steps): 36 s on 16 vCPUs (AMD EPYC).", "r²SCAN+U single point with band energies, 3 runs (18 atoms, spin-polarised): from 14 s (108 k-points, bands at 21 k-points) to 19 s (32 k-points, bands at 12 k-points) on 16 vCPUs, summing to 51 s.", "r²SCAN+U+SOC single point with band energies, 2 runs (18 atoms, 32 k-points): 64 s (bands at 12 k-points) and 3.2 min (with a search for the band edges over many further k-points) on 16 vCPUs (AMD EPYC).", "Together these used 4.1 vCPU-hours."]}}